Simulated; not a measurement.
{"formula": "BaCaTiF7", "space_group": "P2_1/c", "property": "relaxed structure and formation energy", "method": {"name": "r²SCAN+U (U = 1.4 eV on Ti)", "program": "dft", "known_error": "On oxides and halides with a U in our tests, it missed measured formation enthalpies by 0.03 eV per atom and volumes by 1% on average. Its competing phases and elements may have used any of our builds. Put on one zero, their energies agreed within 0.13 meV per atom in nine of ten, but about one magnetic run in fifty ended in another state."}, "notes": ["The hull is built from a list of measured and predicted phases of these elements, in the same method. Most of those were relaxed by a learned potential and then loosely by DFT, which in a few left the potential's cell as it was.", "The energies of the metals with a U, and of O₂, F₂ and Cl₂, each have a shift that is fitted to measured formation enthalpies.", "In our tests on fluorides of Cr and Co, the method favoured the metal's higher valence by about 0.2 eV per metal atom, which bears on the energy above the hull.", "A label such as F1 counts that element's sites, in the structure's order.", "The formation energy is relative to bcc Ba, fcc Ca, Ti's fitted energy and F₂'s fitted energy.", "Our list of phases has no other structure of this formula, so none was compared.", "The relaxed crystal is itself among the listed phases, one from the Materials Project.", "In our tests on five chlorides and bromides, the gap in r²SCAN with a U was up to 1.5 eV too narrow. We have tested no fluoride, whose gap may be several eV too narrow.", "r²SCAN+U can choose the wrong magnetic order, or give one to a crystal that really has none.", "A U can give moments to a compound with one d electron that really has none, as it does the metal SrVO₃, and VO₂, whose ions really pair."], "caution": "Some of these results are doubtful; see the notes after them.", "structure": {"cell": {"a": 5.663, "b": 10.904, "c": 9.412, "beta": 91.87}, "sites": [["Ba", "4e", 0.223, 0.1561, 0.473], ["Ca", "4e", 0.2129, 0.5696, 0.3648], ["Ti", "4e", 0.3043, 0.6561, 0.7085], ["F", "4e", 0.0157, 0.7454, 0.7743], ["F", "4e", 0.0991, 0.5162, 0.1456], ["F", "4e", 0.1499, -0.0126, 0.1084], ["F", "4e", 0.2231, 0.7368, 0.5284], ["F", "4e", 0.4049, 0.1093, 0.8979], ["F", "4e", 0.4082, 0.5572, 0.8641], ["F", "4e", 0.4918, 0.698, 0.2765]], "relaxed_in": "r²SCAN+U (U = 1.4 eV on Ti)", "before_relaxation": {"source": "a calculated one from the Materials Project", "space_group": "P2_1/c", "cell": {"a": 5.915, "b": 10.404, "c": 10.092, "beta": 92.74}, "sites": [["Ba", "4e", 0.2288, 0.1747, 0.497], ["Ca", "4e", 0.1998, 0.5942, 0.318], ["Ti", "4e", 0.31, 0.6173, 0.6916], ["F", "4e", 0.0237, 0.7054, 0.7562], ["F", "4e", 0.1043, 0.539, 0.1152], ["F", "4e", 0.1548, 0.0465, 0.1287], ["F", "4e", 0.226, 0.6999, 0.5205], ["F", "4e", 0.3954, 0.0756, 0.891], ["F", "4e", 0.4045, 0.5402, 0.8585], ["F", "4e", 0.4882, 0.7236, 0.2539]]}}, "values": {"formation_energy_eV_per_atom": -4.013, "energy_above_hull_meV_per_atom": 25, "band_gap_eV": 2.17, "gap_is_direct": true, "least_direct_gap_eV": 2.17, "density_g_per_cm3": 4.1, "volume_Å3_per_atom": 14.52, "magnetic_order": "ferromagnetic", "kind_of_order_is_decided_in_this_method": false, "net_moment_μB_per_formula_unit": 1.0, "dimensions_of_bonding": 3, "is_polar": false, "nearest_neighbours_Å": {"Ti–F": 1.9, "Ca–F": 2.22, "Ba–F": 2.6}, "neighbours": {"Ba": "10 F at 2.60 to 3.23 Å [1 more F at 3.35 Å]", "Ca": "7 F at 2.22 to 2.45 Å [1 more F at 3.09 Å]", "Ti": "6 F at 1.90 to 2.02 Å [TiF₆ octahedron, angles 82 to 106°]", "F1 and F7": "1 Ti at 2.01 to 2.02 Å, 1 Ca at 2.29 to 2.45 Å and 2 Ba at 2.86 to 3.23 Å", "F2": "1 Ca at 2.22 Å and 2 Ba at 2.60 Å", "F3": "1 Ti at 2.01 Å and 2 Ca at 2.26 and 2.41 Å", "F4 and F5": "1 Ti at 1.95 to 2.02 Å, 1 Ca at 2.25 to 2.39 Å and 1 Ba at 2.78 to 2.85 Å", "F6": "1 Ti at 1.90 Å and 2 Ba at 2.76 and 2.77 Å"}, "shortest_distances_of_other_pairs_Å": {"Ca–Ti": 3.38, "Ba–Ti": 3.82, "Ca–Ca": 3.87}, "lowest_mixture_of_other_formulas": [{"formula": "BaTiF5", "space_group": "P2_12_12_1", "share_of_atoms": 0.7, "formation_energy_eV_per_atom": -3.943, "structure_is_from": "our own calculations"}, {"formula": "CaF2", "space_group": "Fm-3m", "share_of_atoms": 0.3, "formation_energy_eV_per_atom": -4.259, "structure_is_from": "the Materials Project"}], "energy_above_that_mixture_meV_per_atom": 25}, "notes_on_the_results": {"notes": ["DFT reaches this structure both by itself and after a learned potential has taken the relaxation's first steps. No distortion of lower symmetry was looked for, except any that an order of spins or orbitals brings, so the crystal may be unstable against one.", "The lowest orders that were compared lie within 1 meV per magnetic atom of each other, so in this method the crystal would order only below about 10 K, if at all, unless other pairs of spins couple more strongly.", "The crystal's relaxation moved far from the starting structure.", "Through its 10 F, Ba shares edges with 4 Ba, 2 Ca and 3 Ti, and corners with 4 Ca and 2 Ti. Through its 7 F, Ca shares edges with 2 Ba, 1 Ca and 2 Ti, and corners with 4 Ba and 2 Ti. Through its 6 F, Ti shares edges with 3 Ba and 2 Ca, and corners with 2 Ba and 2 Ca.", "The magnetic order is undecided, since the lowest states are too close to rank with confidence.", "Occupations of the d shells' natural orbitals, out of 1 for each spin, with U = 1.4 eV on Ti: Ti, majority 0.99, 0.20, 0.16, 0.10 × 2 and minority 0.18, 0.16, 0.10, 0.09, 0.07.", "The electrons with a U may settle in several states, and this is the lowest that a search found in this cell.", "The band gap is direct, at the zone-boundary point k = (0.5, 0, 0). Both edges of the gap belong to the majority spin. The conduction bands are as low at the zone-boundary point k = (0.5, 0.5, 0), to within 0.01 eV. Here k is in the reciprocal axes of the conventional cell."]}, "run_times": {"relaxation_and_ground_state": ["The learned potential PET-MAD, first guess at the structure, which DFT may not use (40 atoms): 19 s on 4 vCPUs (AMD EPYC).", "r²SCAN+U single point, 29 runs (spin-polarised): from 15 s (40 atoms, 20 k-points, light settings) to 3.9 min (40 atoms, 64 k-points) on 16 vCPUs, summing to 22 min.", "r²SCAN+U single point, 3 runs (40 atoms, light settings): from 18 s (20 k-points) to 31 s (8 k-points, spin-polarised) on 4 vCPUs (AMD EPYC), summing to 75 s.", "r²SCAN+U search for the lowest filling of the orbitals, 3 runs (40 atoms, 4 k-points, spin-polarised, light settings): 31 s to 6.2 min each on 4 vCPUs (AMD EPYC), summing to 13 min.", "r²SCAN+U relaxation, 3 runs (40 atoms, spin-polarised): from 32 s (12 k-points, 2 steps) to 79 s (20 k-points, 7 steps) on 16 vCPUs (AMD EPYC), summing to 2.6 min.", "r²SCAN+U single point with band energies, 2 runs (40 atoms, 64 k-points, spin-polarised): 65 s (bands at 41 k-points) and 85 s (bands at 75 k-points) on 16 vCPUs (AMD EPYC).", "Together these used 8.1 vCPU-hours."]}}